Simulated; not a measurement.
{"formula": "K2LiVCl6", "space_group": "Fm-3m", "property": "magnetic ground state among collinear orders", "method": {"name": "r²SCAN+U (U = 1 eV on V)", "program": "dft", "known_error": "On oxides and halides with a U in our tests, it told rightly whether a magnet has a net moment or is an antiferromagnet in 158 of 184, missed measured ordered moments by 0.3 μB on average, and gave an order to 10 of 11 that really have none. Its competing phases and elements may have used any of our builds. Put on one zero, their energies agreed within 0.13 meV per atom in nine of ten, but about one magnetic run in fifty ended in another state."}, "notes": ["The moments are spins alone, and a site's is that within a sphere whose radius is about 0.4 of its atom's shortest bond.", "In our tests on five chlorides and bromides, the gap in r²SCAN with a U was up to 1.5 eV too narrow."], "caution": "Some of these results are doubtful; see the notes after them.", "values": {"magnetic_order": "antiferromagnetic", "kind_of_order_is_decided_in_this_method": false, "net_moment_μB_per_formula_unit": 0.0, "site_moments_μB": {"V": [1.75, -1.75]}, "list_of_orders": [{"order": "the ground state's order (spins opposed in half of the V–V pairs at 6.96 Å)", "energy_meV_per_magnetic_atom": -0.4}, {"order": "spins opposed in 2/3 of the V–V pairs at 6.96 Å", "energy_meV_per_magnetic_atom": -0.3}, {"order": "parallel spins", "energy_meV_per_magnetic_atom": 0}, {"order": "no moments", "energy_meV_per_magnetic_atom": 1946}]}, "structure": {"cell": {"a": 9.841}, "sites": [["K", "8c", 0.25, 0.25, 0.25], ["Li", "4a", 0, 0, 0], ["V", "4b", 0.5, 0.5, 0.5], ["Cl", "24e", 0.2573, 0, 0]], "relaxed_in": "r²SCAN+U (U = 1 eV on V)", "starting_structure": "a calculated one from the Alexandria database"}, "ground_state": {"method": "r²SCAN+U", "program": "dft", "energy_above_hull_meV_per_atom": 11}, "notes_on_the_results": {"notes": ["By their coarse meshes of k-points, the list's energies can be several meV off.", "The lowest orders that were compared lie within 1 meV per magnetic atom of each other, so in this method the crystal would order only below about 10 K, if at all, unless other pairs of spins couple more strongly.", "The crystal lies 11 meV per atom above another structure of this formula, one built by analogy with a form of Rb₂LiVCl₆, in space group C2/m.", "The magnetic order is undecided, since the lowest states are too close to rank with confidence. One of them has a net moment of 2.0 μB per formula unit, and the values are for another. Spins are opposed in half of the V–V pairs at 6.96 Å and in all at 9.84 Å. The spins form alternating (111) layers, 5.7 Å apart. With its spins parallel, the net moment is 2.00 μB per formula unit, which counts the spin outside the spheres too.", "This is the lowest state found from four collinear starts. The list's distances and energies, per V, are from rougher runs with fewer k-points, on the structure relaxed from parallel spins. With the full k-points, and relaxed only where that promised a gain, this state lies 0.4 meV per V below parallel spins. Relaxing this order promised next to no gain, so its structure is the one to which the parallel start relaxed. The gap depends on the order: in r²SCAN+U and on the same k-points, another state, with a net moment of 2.0 μB per formula unit, has a gap that is 0.18 eV narrower.", "The electrons with a U may settle in several states, and this is the lowest that a search found in this cell. The orbitals with a U have less symmetry than the starting structure, and the atoms were free to follow. A run that starts from free atoms' orbitals, with high parallel spins, ends instead in a metal. That lies 43 meV per atom above the lowest state that a search of the orbitals finds, with both on a starting guess that a learned potential had relaxed and DFT hadn't."]}}